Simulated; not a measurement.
{"formula": "Eu2Rh5B4", "space_group": "Fmmm", "property": "relaxed structure and formation energy", "method": {"name": "r²SCAN", "program": "dft", "known_error": "On alloys and other crystals with few anions or none in our tests, it missed measured formation enthalpies by 0.05 eV per atom and volumes by 1.5% on average. Its competing phases and elements may have used one too. Put on one zero, their energies agreed within 0.13 meV per atom in nine of ten, but about one magnetic run in fifty ended in another state."}, "notes": ["A learned potential took the relaxation's first steps, and DFT finished it. No distortion of lower symmetry was looked for, except any that an order of spins or orbitals brings, so the crystal may be unstable against one.", "The hull is built from a list of measured and predicted phases of these elements, in the same method. Most of those were relaxed by a learned potential and then loosely by DFT, which in a few left the potential's cell as it was.", "In our tests the cohesive energies of 22 transition metals missed by 0.4 eV per atom on average, and a compound carries its elements' errors in proportion.", "The states at the Fermi level are averaged over about 0.1 eV.", "A label such as Rh1 counts that element's sites, in the structure's order.", "Our list of phases has no other structure of this formula, so none was compared.", "r²SCAN puts Eu's filled 4f levels too high, which narrows the gap of a compound of divalent Eu or closes it, and its volume can be 5% too small. It also binds trivalent Eu too weakly, by about 0.6 eV for each Eu atom beyond its usual error, in our test against measurement.", "r²SCAN can choose the wrong magnetic order in a metal."], "values": {"formation_energy_eV_per_atom": -0.71, "energy_above_hull_meV_per_atom": 0, "cohesive_energy_eV_per_atom": 5.83, "band_gap_eV": 0.0, "states_at_fermi_level_per_eV_per_atom": 0.46, "unenhanced_sommerfeld_coefficient_mJ_per_K2_per_mol_of_atoms": 1.08, "density_g_per_cm3": 9.33, "volume_Å3_per_atom": 13.94, "magnetic_order": "ferromagnetic", "kind_of_order_is_decided_in_this_method": true, "net_moment_μB_per_formula_unit": 13.34, "dimensions_of_bonding": 3, "is_polar": false, "nearest_neighbours_Å": {"Rh–B": 2.12, "Eu–B": 3.02}, "neighbours": {"Eu": "8 B (2 at 3.02, 4 at 3.19 and 2 at 3.36 Å), 10 Rh (4 at 3.08, 2 at 3.18 and 4 at 3.26 Å) and 3 Eu (1 at 3.20 and 2 at 3.66 Å)", "Rh1": "4 B at 2.17 Å, 4 Rh at 2.84 Å and 4 Eu at 3.18 Å", "Rh2": "4 B at 2.19 Å, 6 Rh (2 at 2.75, 2 at 2.81 and 2 at 2.84 Å) and 4 Eu at 3.26 Å", "Rh3": "4 B at 2.12 Å, 4 Rh (2 at 2.75 and 2 at 2.81 Å) and 4 Eu at 3.08 Å", "B": "5 Rh (2 at 2.12, 1 at 2.17 and 2 at 2.19 Å) and 3 Eu (1 at 3.02 and 2 at 3.19 Å)"}, "lowest_mixture_of_other_formulas": [{"formula": "Eu3Rh8B6", "space_group": "Fmmm", "share_of_atoms": 0.773, "formation_energy_eV_per_atom": -0.7, "structure_is_from": "the Materials Project"}, {"formula": "EuRh2B2", "space_group": "Fddd", "share_of_atoms": 0.227, "formation_energy_eV_per_atom": -0.699, "structure_is_by_analogy": true}], "energy_above_that_mixture_meV_per_atom": -10}, "measured": ["Measured at an unlisted temperature: a = 5.492 Å, b = 9.914 Å and c = 11.237 Å (Jung, Journal of the Less Common Metals, 1990; COD 1511735). The relaxed volume is 0.3% larger. In the measured cell, the relaxed fractional coordinates put every atom within 0.01 Å of its measured place.", "Measured: volume 13.91 Å³/atom (diffraction)."], "structure": {"cell": {"a": 5.496, "b": 9.929, "c": 11.241}, "sites": [["Eu", "8i", 0, 0, 0.3575], ["Rh", "4a", 0, 0, 0], ["Rh", "8e", 0.25, 0.25, 0], ["Rh", "8f", 0.25, 0.25, 0.25], ["B", "16m", 0, 0.1618, 0.1296]], "relaxed_in": "r²SCAN", "before_relaxation": {"source": "a measured one from the Crystallography Open Database", "space_group": "Fmmm", "cell": {"a": 5.492, "b": 9.914, "c": 11.237}, "sites": [["Eu", "8i", 0, 0, 0.3573], ["Rh", "4a", 0, 0, 0], ["Rh", "8e", 0.25, 0.25, 0], ["Rh", "8f", 0.25, 0.25, 0.25], ["B", "16m", 0, 0.162, 0.13]]}}, "notes_on_the_results": {"notes": ["The formation energy is relative to distorted bcc Eu (antiferromagnetic in r²SCAN), fcc Rh and α-rhombohedral B.", "The relaxed crystal is itself among the listed phases, one from the Materials Project, and the Materials Project or the COD lists a sample in its space group."]}, "run_times": {"relaxation_and_ground_state": ["r²SCAN single point (11 atoms, 60 k-points, spin-polarised): 13 s on 4 vCPUs (AMD EPYC).", "r²SCAN single point, 16 runs (spin-polarised): from 7 s (11 atoms, 320 k-points, light settings) to 54 s (44 atoms, 96 k-points, light settings) on 16 vCPUs (AMD EPYC), summing to 6.3 min.", "r²SCAN relaxation, 2 runs (spin-polarised): 19 s (11 atoms, 256 k-points, 7 steps) and 76 s (22 atoms, 320 k-points, 4 steps) on 16 vCPUs (AMD EPYC).", "r²SCAN single point with band energies (11 atoms, 640 k-points, bands at 258 k-points, spin-polarised): 38 s on 16 vCPUs (AMD EPYC).", "Together these used 2.3 vCPU-hours."]}}